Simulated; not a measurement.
{"formula": "SrLa3MgAlO8", "space_group": "Amm2", "property": "infrared spectrum", "method": {"name": "r²SCAN, from the harmonic vibrations at Γ and the Born charges", "program": "dft", "known_error": "In our tests of r²SCAN on 200 measured infrared and Raman lines of 41 crystals, half of the frequencies were within 1.6% and nine in ten within 7%, soft ones worst, but no intensity was compared with a measurement."}, "notes": ["By symmetry, the optical modes are 3A2, seen in Raman spectra alone; and 12A1 + 12B1 + 12B2, seen in both Raman and infrared spectra.", "Only a few kinds of bond are examined in naming a mode's motion, so it may also stretch others.", "The lines are at their harmonic, transverse frequencies. Stability away from Γ wasn't calculated. Intensities are areas, averaged over directions and for a mole of the formula as it's written. A relative one has the largest as 100, and is null where symmetry forbids the line. Brackets give the direction of the field that is absorbed. Only the main shares of the kinetic energy are given.", "The remaining notes are on the crystal's structure and ground state.", "The gap in r²SCAN is typically 20 to 30% too narrow, by our tests."], "values": {"infrared_active_lines": 36, "strongest_line_cm-1": 225, "its_intensity_km_per_mol": 2117, "total_intensity_km_per_mol": 11680, "highest_polar_longitudinal_frequency_cm-1": 751, "lines": [{"frequency_cm-1": 50, "symmetry": "B1 (∥ a)", "relative_intensity": 3, "raman_active": true, "kinetic_energy": "O 68%, La 31%"}, {"frequency_cm-1": 76, "symmetry": "B2 (∥ b)", "relative_intensity": 10, "raman_active": true, "kinetic_energy": "La 73%, O 27%"}, {"frequency_cm-1": 95, "symmetry": "B1 (∥ a)", "relative_intensity": 0, "raman_active": true, "kinetic_energy": "La 87%"}, {"frequency_cm-1": 97, "symmetry": "B2 (∥ b)", "relative_intensity": 3, "raman_active": true, "kinetic_energy": "La 72%, O 24%"}, {"frequency_cm-1": 114, "symmetry": "B2 (∥ b)", "relative_intensity": 22, "raman_active": true, "kinetic_energy": "La 45%, O 28%, Sr 26%"}, {"frequency_cm-1": 132, "symmetry": "B1 (∥ a)", "relative_intensity": 14, "raman_active": true, "kinetic_energy": "La 44%, Sr 38%, O 16%"}, {"frequency_cm-1": 133, "symmetry": "A1 (∥ c)", "relative_intensity": 0, "raman_active": true, "kinetic_energy": "La 84%"}, {"frequency_cm-1": 151, "symmetry": "B1 (∥ a)", "relative_intensity": 1, "raman_active": true, "kinetic_energy": "La 53%, O 28%, Sr 19%"}, {"frequency_cm-1": 158, "symmetry": "B2 (∥ b)", "relative_intensity": 42, "raman_active": true, "kinetic_energy": "Sr 54%, O 38%"}, {"frequency_cm-1": 163, "symmetry": "B1 (∥ a)", "relative_intensity": 68, "raman_active": true, "kinetic_energy": "O 65%, Sr 22%"}, {"frequency_cm-1": 168, "symmetry": "A1 (∥ c)", "relative_intensity": 0, "raman_active": true, "kinetic_energy": "La 62%, Sr 35%"}, {"frequency_cm-1": 173, "symmetry": "A2", "relative_intensity": null, "raman_active": true, "kinetic_energy": "O 100%"}, {"frequency_cm-1": 208, "symmetry": "A1 (∥ c)", "relative_intensity": 71, "raman_active": true, "kinetic_energy": "O 40%, Al 28%, La 21%", "motion": "stretches Al–O"}, {"frequency_cm-1": 211, "symmetry": "B2 (∥ b)", "relative_intensity": 1, "raman_active": true, "kinetic_energy": "O 75%, La 17%"}, {"frequency_cm-1": 225, "symmetry": "A1 (∥ c)", "relative_intensity": 100, "raman_active": true, "kinetic_energy": "O 54%, Sr 22%, La 15%"}, {"frequency_cm-1": 234, "symmetry": "B2 (∥ b)", "relative_intensity": 9, "raman_active": true, "kinetic_energy": "O 77%, La 15%"}, {"frequency_cm-1": 241, "symmetry": "A1 (∥ c)", "relative_intensity": 3, "raman_active": true, "kinetic_energy": "La 52%, Al 33%"}, {"frequency_cm-1": 254, "symmetry": "B1 (∥ a)", "relative_intensity": 0, "raman_active": true, "kinetic_energy": "O 95%"}, {"frequency_cm-1": 258, "symmetry": "B2 (∥ b)", "relative_intensity": 0, "raman_active": true, "kinetic_energy": "O 92%"}, {"frequency_cm-1": 271, "symmetry": "B1 (∥ a)", "relative_intensity": 1, "raman_active": true, "kinetic_energy": "O 81%"}, {"frequency_cm-1": 277, "symmetry": "A1 (∥ c)", "relative_intensity": 17, "raman_active": true, "kinetic_energy": "Mg 83%"}, {"frequency_cm-1": 284, "symmetry": "B2 (∥ b)", "relative_intensity": 0, "raman_active": true, "kinetic_energy": "O 86%"}, {"frequency_cm-1": 301, "symmetry": "A2", "relative_intensity": null, "raman_active": true, "kinetic_energy": "O 100%"}, {"frequency_cm-1": 310, "symmetry": "B1 (∥ a)", "relative_intensity": 0, "raman_active": true, "kinetic_energy": "O 84%"}, {"frequency_cm-1": 382, "symmetry": "B1 (∥ a)", "relative_intensity": 0, "raman_active": true, "kinetic_energy": "O 100%"}, {"frequency_cm-1": 390, "symmetry": "A1 (∥ c)", "relative_intensity": 12, "raman_active": true, "kinetic_energy": "O 92%"}, {"frequency_cm-1": 395, "symmetry": "B2 (∥ b)", "relative_intensity": 0, "raman_active": true, "kinetic_energy": "O 98%"}, {"frequency_cm-1": 421, "symmetry": "A1 (∥ c)", "relative_intensity": 10, "raman_active": true, "kinetic_energy": "O 87%"}, {"frequency_cm-1": 425, "symmetry": "B1 (∥ a)", "relative_intensity": 49, "raman_active": true, "kinetic_energy": "O 48%, Mg 46%"}, {"frequency_cm-1": 428, "symmetry": "B2 (∥ b)", "relative_intensity": 47, "raman_active": true, "kinetic_energy": "Mg 49%, O 45%"}, {"frequency_cm-1": 457, "symmetry": "A1 (∥ c)", "relative_intensity": 1, "raman_active": true, "kinetic_energy": "O 99%"}, {"frequency_cm-1": 527, "symmetry": "A2", "relative_intensity": null, "raman_active": true, "kinetic_energy": "O 100%", "motion": "stretches Al–O"}, {"frequency_cm-1": 533, "symmetry": "B2 (∥ b)", "relative_intensity": 6, "raman_active": true, "kinetic_energy": "Al 55%, Mg 29%"}, {"frequency_cm-1": 533, "symmetry": "B1 (∥ a)", "relative_intensity": 7, "raman_active": true, "kinetic_energy": "Al 57%, Mg 26%"}, {"frequency_cm-1": 543, "symmetry": "A1 (∥ c)", "relative_intensity": 0, "raman_active": true, "kinetic_energy": "O 100%"}, {"frequency_cm-1": 562, "symmetry": "A1 (∥ c)", "relative_intensity": 0, "raman_active": true, "kinetic_energy": "O 92%"}, {"frequency_cm-1": 706, "symmetry": "B2 (∥ b)", "relative_intensity": 24, "raman_active": true, "kinetic_energy": "O 76%, Al 18%", "motion": "stretches Al–O"}, {"frequency_cm-1": 708, "symmetry": "B1 (∥ a)", "relative_intensity": 25, "raman_active": true, "kinetic_energy": "O 75%, Al 19%", "motion": "stretches Al–O"}, {"frequency_cm-1": 738, "symmetry": "A1 (∥ c)", "relative_intensity": 0, "raman_active": true, "kinetic_energy": "O 100%", "motion": "stretches Al–O"}]}, "structure": {"cell": {"a": 5.396, "b": 5.415, "c": 12.601}, "sites": [["Sr", "2a", 0, 0, 0], ["La", "2a", 0, 0, 0.2799], ["La", "2b", 0.5, 0, 0.5041], ["La", "2b", 0.5, 0, 0.7825], ["Mg", "2b", 0.5, 0, 0.1374], ["Al", "2a", 0, 0, 0.6434], ["O", "2a", 0, 0, 0.4734], ["O", "2a", 0, 0, 0.8037], ["O", "2b", 0.5, 0, 0.3171], ["O", "2b", 0.5, 0, 0.968], ["O", "8f", 0.2435, 0.2397, 0.6443]], "relaxed_in": "r²SCAN", "starting_structure": "a calculated one from the Materials Project"}, "ground_state": {"method": "r²SCAN", "program": "dft", "energy_above_hull_meV_per_atom": 5, "magnetic_order": "none"}, "notes_on_the_results": {"notes": ["The Born charges, as means over directions and each element's atoms, are 2.49 for Sr, 4.11 for La, 2.04 for Mg, 2.83 for Al and −2.46 for O. A line's dipole needn't follow from the mean Born charges, since their principal values run from −3.23 to −1.84 for O."]}, "run_times": {"this_property": ["r²SCAN DFPT Γ-point phonons, permittivity and Born charges with their ground state (14 atoms, 75 k-points, further k-points of its own for the field's response): 3.6 min on 4 vCPUs (AMD EPYC 7R32).", "r²SCAN DFPT Γ-point phonons with their ground state (14 atoms, 200 k-points): 1.7 min on 4 vCPUs (AMD EPYC 9R45).", "Together these used 21 vCPU-minutes."]}}